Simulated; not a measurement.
{"formula": "CsCrBr3", "space_group": "C2/c", "property": "refractive index and optical absorption", "method": {"name": "r²SCAN+U+rVV10 by independent particles, moved to HSE06's gap, without excitons, local fields, phonons or spin–orbit coupling", "program": "dft", "known_error": "We have no test on magnets, and in our tests on 54 other crystals with direct gaps over 1.2 eV, it missed the refractive index measured below the gap by 3% on average."}, "notes": ["The onsets share the error of HSE06's gap. In our tests on 44 magnetic insulators of 3d metals, HSE06 missed the measured gap, mostly an edge of absorption, by 0.7 eV on average, and was usually too wide.", "Coordinates of k are in the reciprocal axes of the conventional cell.", "The remaining notes are on the crystal's structure and ground state.", "In our tests on five chlorides and bromides, the gap in r²SCAN with a U was up to 1.5 eV too narrow.", "r²SCAN+U+rVV10 can choose the wrong magnetic order, or give one to a crystal that really has none.", "With a U, an order of the d orbitals can distort a crystal far more than it really does."], "caution": "Some of these results are doubtful; see the notes after them.", "values": {"refractive_index_at_long_wavelengths": 1.83, "electronic_permittivity": 3.34, "refractive_index_at_589_nm": 1.87, "refractive_index_at_589_nm_by_polarisation": {"at 41° from a": 1.85, "along b": 1.86, "at 43° from c": 1.89}, "birefringence_at_long_wavelengths": 0.039, "birefringence_at_589_nm": 0.043, "abbe_number": 22, "onset_of_direct_absorption_at_1_per_μm_eV": 2.85, "onset_above_band_gap_eV": 0.05, "onset_of_direct_absorption_at_10_per_μm_eV": 4.88, "direct_absorption_at_589_nm_per_μm": 0, "efficiency_of_an_ideal_solar_cell_0.5_μm_thick_by_direct_absorption_percent": 3.6}, "structure": {"cell": {"a": 7.595, "b": 12.89, "c": 6.448, "beta": 92.05}, "sites": [["Cs", "4e", 0, 0.3364, 0.25], ["Cr", "4a", 0, 0, 0], ["Br", "4e", 0, 0.8428, 0.25], ["Br", "8f", 0.2474, 0.0852, 0.2187]], "relaxed_in": "r²SCAN+U+rVV10 (U = 1 eV on Cr)", "starting_structure": "a measured one from the Crystallography Open Database"}, "ground_state": {"method": "r²SCAN+U+rVV10", "program": "dft", "energy_above_hull_meV_per_atom": 0, "magnetic_order": "antiferromagnetic"}, "notes_on_the_results": {"notes": ["Every transition is moved up by 1.52 eV, which makes the least direct gap 2.85 eV, as in HSE06. The band gap in HSE06 is 2.80 eV, and without phonons nothing is absorbed between the two.", "The transition across r²SCAN+U+rVV10's least direct gap, at a point near k = (0.45, 0.53, 0.22), is forbidden or nearly so: its Kane energy 2|p|²/m is under 0.01 eV. No transition at that point up to 3.0 eV higher has a mean Kane energy of 1 eV.", "Some polarisation reaches 1 per μm at 2.85 eV, and each has done so by 4.01 eV. But they don't all reach it at once until 4.75 eV.", "Up to 10 eV, the mean ε₂, smoothed, has a peak of 1.3 at 5.5 eV.", "Sunlight (AM1.5G) offers 3.1 mA/cm² above the band gap of 2.80 eV, of which a film 500 nm thick on a mirror, with no reflection at its front, absorbs 1.6 by direct transitions. With only the radiative loss of a perfect absorber with that gap, a film's efficiency would be 3.6%. That is as uncertain as the absorption near the edge.", "The shift exceeds the gap that it corrects, so the strength of the absorption near the edge is uncertain. Where that absorption is strong, the index is uncertain too, even at long wavelengths. In a magnet one shift for all transitions is crude, and those within an ion's own shell, which colour many such crystals, are missing.", "The remaining notes are on the crystal's structure and ground state.", "The crystal's relaxation began in space group P6_3mc with 10 atoms in the primitive cell, and didn't keep that symmetry."]}, "run_times": {"this_property": ["HSE06 single point with band energies (10 atoms, 24 k-points, bands at 4 k-points, spin-polarised): 56 s on 16 vCPUs (AMD EPYC).", "r²SCAN+U+rVV10 single point with independent-particle optics, 2 runs (10 atoms, 120 k-points, spin-polarised): 66 s (1 k-point for the optics, 27 empty bands) and 25 min (66 empty bands) on 16 vCPUs.", "Together these used 7.1 vCPU-hours."]}}